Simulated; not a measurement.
{"formula": "Ti3MnAl2", "space_group": "Cmmm", "property": "magnetic ordering temperature, exchange couplings and magnons", "method": {"name": "r²SCAN linear response, with a classical Monte Carlo", "program": "The DFT code and UppASD 6.0.2"}, "notes": ["The spins are turned slightly, with all the electrons free to relax, and the energy is mapped on E = −Σ J e·e over pairs of unit vectors, so a positive J favours parallel spins.", "The Curie–Weiss temperature is much rougher than an ordering temperature, and can have the wrong sign where couplings compete.", "A coupling's neighbours are the number of such pairs that an atom of its first site has, on average.", "An element's sites are numbered as they come in the structure."], "caution": "Some of these results are doubtful; see the notes after them.", "structure": {"cell": {"a": 4.423, "b": 13.212, "c": 6.165}, "sites": [["Ti", "4k", 0, 0, 0.2409], ["Ti", "8n", 0, 0.3268, 0.2309], ["Mn", "4i", 0, 0.1633, 0], ["Al", "2b", 0.5, 0, 0], ["Al", "2c", 0.5, 0, 0.5], ["Al", "4j", 0, 0.1644, 0.5]], "relaxed_in": "r²SCAN", "starting_structure": "a calculated one from the Alexandria database"}, "values": {"curie_temperature_K": 243, "mean_field_temperature_K": 282, "curie_weiss_temperature_K": 282, "model_keeps_the_order": true, "magnon_bandwidth_meV": 291, "spin_wave_stiffness_meV_Å2": 980, "exchange_stiffness_pJ_per_m": 4.4, "mean_spins_by_hirshfeld_partitioning_μB": {"Mn": 0.63}, "chief_couplings": [{"pair": "Mn–Mn", "distance_Å": 3.19, "neighbours": 2, "J_meV": 8.8}, {"pair": "Mn–Mn", "distance_Å": 4.31, "neighbours": 1, "J_meV": 7.5}, {"pair": "Mn–Mn", "distance_Å": 4.42, "neighbours": 2, "J_meV": 5.5}, {"pair": "Mn–Mn", "distance_Å": 6.17, "neighbours": 4, "J_meV": 1.9}, {"pair": "Mn–Mn", "distance_Å": 6.94, "neighbours": 4, "J_meV": 1.1}, {"pair": "Mn–Mn", "distance_Å": 6.97, "neighbours": 4, "J_meV": 1.1}, {"pair": "Mn–Mn", "distance_Å": 7.52, "neighbours": 2, "J_meV": 1.1}]}, "ground_state": {"method": "r²SCAN", "program": "dft", "energy_above_hull_meV_per_atom": 96, "magnetic_order": "ferrimagnetic"}, "notes_on_the_results": {"notes": ["In this calculation it is a metal. The moments on Ti1 (0.48 μB) and Ti2 (0.51 μB) count as induced, and not as spins. Induced moments are by Hirshfeld's partitioning. The spins of Mn are given the atoms' own moments, by Hirshfeld's partitioning, since the DFT code's figure for the moment that turns with each is much smaller, or of the other sign. The magnons depend on that choice, and are rough.", "All of one atom's couplings add up to: Mn +72.9 meV. The model fades them out between 12 and 24 Å, and each sum is of the faded ones, though the chief couplings are given whole. Couplings that aren't listed change these sums markedly.", "In the model this order is stable against every small turn, so no spiral, canting or other order lies lower.", "Moments this small change their size as they turn, which the model leaves out, so the temperatures may be wrong by a factor of two or more.", "The magnons are from linear spin-wave theory without anisotropy. The stiffness is for the crystal's own net moment, which is 1.62 times the sum of the model's spins. The higher magnons would be broadened by the electrons' spin flips. The model holds these small moments at a fixed size, so its magnons may be far off.", "The response is on a k-mesh of 576 points, with a smearing of 0.1 eV.", "A metal's distant couplings converge slowly. In our test on 142 metals of up to 16 atoms, by the force theorem, a k-mesh 1.5 times as fine, with the couplings faded out by 36 Å, changed the mean-field temperature by a median 1%. It changed those stiffnesses and magnon speeds that we would give as values by a median 3%, and one in ten by over 14%, and it reversed the order's stability against small turns in 9 of the metals.", "The remaining notes are on the crystal's structure and ground state.", "DFT often gives a metal weak moments that the real one lacks, so this one's may not be real."]}, "run_times": {"this_property": ["r²SCAN single point (12 atoms, 72 k-points, spin-polarised, light settings): 44 s on 4 vCPUs (Intel Xeon).", "r²SCAN single point with exchange couplings (12 atoms, 576 k-points, spin-polarised): 8.0 min on 8 vCPUs (Intel Xeon).", "UppASD, classical Heisenberg Monte Carlo temperature scan with the model's ground state and spin waves (2 spins and 634 couplings per cell, supercells of some thousands of spins): 3.4 min on 2 vCPUs (AMD EPYC).", "Together these used 74 vCPU-minutes."]}}